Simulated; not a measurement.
{"formula": "RbFeO2", "space_group": "Pbca", "property": "refractive index and optical absorption", "method": {"name": "r²SCAN+U by independent particles, moved to HSE06's gap, without excitons, local fields, phonons or spin–orbit coupling", "program": "dft", "known_error": "We have no test on magnets, and in our tests on 54 other crystals with direct gaps over 1.2 eV, it missed the refractive index measured below the gap by 3% on average."}, "notes": ["In a magnet one shift for all transitions is crude, and those within an ion's own shell, which colour many such crystals, are missing.", "The onsets share the error of HSE06's gap. In our tests on 44 magnetic insulators of 3d metals, HSE06 missed the measured gap, mostly an edge of absorption, by 0.7 eV on average, and was usually too wide.", "Coordinates of k are in the reciprocal axes of the conventional cell.", "The remaining notes are on the crystal's structure and ground state.", "In our tests on oxides, the gap in r²SCAN with a U missed measured ones by 0.5 eV on average, and was about as often too wide as too narrow.", "r²SCAN+U can choose the wrong magnetic order, or give one to a crystal that really has none."], "structure": {"cell": {"a": 5.713, "b": 11.489, "c": 16.424}, "sites": [["Rb", "8c", 0.1942, 0.2384, 0.1857], ["Rb", "8c", 0.247, 0.0131, 0.5628], ["Fe", "8c", 0.2113, 0.2387, 0.4366], ["Fe", "8c", 0.2448, 0.0062, 0.8116], ["O", "8c", 0.0536, 0.52, 0.2212], ["O", "8c", 0.0854, 0.7123, 0.0191], ["O", "8c", 0.1742, 0.5971, 0.3962], ["O", "8c", 0.1953, 0.1577, 0.8493]], "relaxed_in": "r²SCAN+U (U = 2.5 eV on Fe)", "starting_structure": "a measured one from the Crystallography Open Database"}, "values": {"refractive_index_at_long_wavelengths": 1.85, "electronic_permittivity": 3.41, "refractive_index_at_589_nm": 1.9, "refractive_index_at_589_nm_by_polarisation": {"along a": 1.89, "along b": 1.89, "along c": 1.91}, "birefringence_at_long_wavelengths": 0.014, "birefringence_at_589_nm": 0.016, "abbe_number": 23, "onset_of_direct_absorption_at_1_per_μm_eV": 4.76, "onset_above_band_gap_eV": 0.0, "onset_of_direct_absorption_at_10_per_μm_eV": 4.77, "direct_absorption_at_589_nm_per_μm": 0, "efficiency_of_an_ideal_solar_cell_0.5_μm_thick_by_direct_absorption_percent": 0.0}, "ground_state": {"method": "r²SCAN+U", "program": "dft", "energy_above_hull_meV_per_atom": 0, "magnetic_order": "antiferromagnetic"}, "notes_on_the_results": {"notes": ["Every transition is moved up by 1.09 eV, which makes the least direct gap 4.76 eV, as in HSE06. That is also its band gap.", "The transition across r²SCAN+U's least direct gap, at the zone-boundary point k = (0.5, 0, 0), is weak: its Kane energy 2|p|²/m is 0.39 eV, as a mean over polarisations (0.49 along a, 0.28 along b and 0.41 along c). Several states lie at each end, and the Kane energy is summed over those at one end. The first transition at that point whose mean Kane energy is 1 eV or more lies 0.40 eV higher. But absorption is strong just above that gap, so the transition across the least direct gap doesn't describe the edge.", "Up to 12 eV, the mean ε₂, smoothed by 0.1 eV, has peaks of 5.0 at 5.4 eV, 2.3 at 7.8 eV and 2.5 at 9.5 eV."]}, "run_times": {"this_property": ["HSE06 single point with band energies (64 atoms, 4 k-points, bands at 3 k-points, spin-polarised): 1.8 min on 32 vCPUs (AMD EPYC).", "r²SCAN+U single point with independent-particle optics (64 atoms, 40 k-points, 20-point k-mesh for the optics, 592 bands, k·p interpolation between the k-points, spin-polarised): 8.9 min on 16 vCPUs (Intel Xeon).", "r²SCAN+U single point with independent-particle optics (64 atoms, 40 k-points, 1 k-point for the optics, 198 empty bands, spin-polarised): 21 min on 16 vCPUs (Intel Xeon).", "Together these used 8.8 vCPU-hours."]}}